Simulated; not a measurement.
{"formula": "Sr2YZrO6", "space_group": "P2_1/c", "property": "magnetic moments under pressure", "method": {"name": "r²SCAN, from cells of slightly less and more volume with the shape and atoms relaxed, at 0 K", "program": "dft", "known_error": "In our tests of r²SCAN on three strongly magnetic metals, the net moment's fall with pressure was within 12% of the measured one in two of them, but three times too small in YFe₂, and in 29 crystals whose d ln m/d ln V was 1 or more, another meta-GGA found no magnetic order in half, and typically differed by a factor of two in the rest."}, "notes": ["The remaining notes are on the crystal's structure and ground state.", "r²SCAN can give a metal moments that are too large, or that the real one lacks, and can choose the wrong order."], "caution": "The crystal's structure or ground state is in some doubt; see the notes after the results.", "values": {"log_moment_slope_with_log_volume": 0.32, "hydrostatic_bulk_modulus_GPa": 127}, "structure": {"cell": {"a": 5.877, "b": 6.015, "c": 10.232, "beta": 125.09}, "sites": [["Sr", "4e", 0.2622, 0.0441, 0.7482], ["Y", "2a", 0, 0, 0], ["Zr", "2d", 0.5, 0, 0.5], ["O", "4e", 0.1642, 0.0343, 0.2593], ["O", "4e", 0.2645, 0.7012, 0.0482], ["O", "4e", 0.3548, 0.2195, 0.0534]], "relaxed_in": "r²SCAN", "starting_structure": "a calculated one from the Alexandria database"}, "ground_state": {"method": "r²SCAN", "program": "dft", "energy_above_hull_meV_per_atom": 108, "magnetic_order": "ferromagnetic"}, "notes_on_the_results": {"notes": ["With 2% less and more volume (steps of 0.02 in ln V), and the shape and atoms relaxed, in the same magnetic order, the pressure changes by +2.66 and −2.44 GPa, which is a bulk modulus of 127 GPa. Each 1% of volume changes a by 0.32%, b by 0.32% and c by 0.34%, and the angles too.", "The integral of the spin density's size, which is 0.12 μB per atom, changes by −0.63% when squeezed and by +0.64% when stretched, so d ln m/d ln V is 0.32. The net moment doesn't change.", "The remaining notes are on the crystal's structure and ground state.", "The crystal's carriers and moments are those of holes in its anions' p bands. A functional without exact exchange spreads such holes too far, and so can a hybrid on the same symmetric structure. A real crystal would probably trap them, on single anions or in bonds between two, and not be a magnetic metal."]}, "run_times": {"this_property": ["r²SCAN relaxation in a fixed cell, 7 runs (20 atoms, 294 k-points, spin-polarised): from 39 s (1 step) to 2.6 min (4 steps) on 16 vCPUs, summing to 9.4 min."]}}